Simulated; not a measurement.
{"formula": "Sc3NiIr2", "space_group": "P-3m1", "property": "relaxed structure and formation energy", "method": {"name": "r²SCAN", "program": "our DFT code", "known_error": "On magnetic metals in our tests, it missed measured formation enthalpies by 0.08 eV per atom and volumes by 2% on average. Its competing phases and elements may have used any of our builds. Put on one zero, their energies agreed within 0.13 meV per atom in nine of ten, but about one magnetic run in fifty ended in another state."}, "notes": ["A learned potential took the relaxation's first steps, and DFT finished it. No distortion of lower symmetry was looked for, except any that an order of spins or orbitals brings, so the crystal may be unstable against one.", "The values with spin–orbit coupling rest on a further run, with no atom moved and the spins started along c. All the others leave it out. In our tests on six compounds, our DFT code and VASP differed by 0.01 eV per atom on average in the coupling's effect on the formation energy.", "The hull is built from a list of measured and predicted phases of these elements, in the same method. Most of those were relaxed by a learned potential and then loosely by DFT, which in a few left the potential's cell as it was.", "In our tests the cohesive energies of 22 transition metals missed by 0.4 eV per atom on average, and a compound carries its elements' errors in proportion.", "The states at the Fermi level are averaged over about 0.1 eV.", "A label such as Sc1 counts that element's sites, in the structure's order.", "The formation energy is relative to hcp Sc (ferromagnetic in r²SCAN, unlike the real metal; the moments lower that metal by about 40 meV per Sc atom), ferromagnetic fcc Ni and fcc Ir."], "caution": "Some of these results are doubtful; see the notes after them.", "structure": {"cell": {"a": 4.52, "c": 11.078}, "sites": [["Sc", "2c", 0, 0, 0.2482], ["Sc", "2d", "1/3", "2/3", 0.0827], ["Sc", "2d", "1/3", "2/3", 0.5845], ["Ni", "2d", "1/3", "2/3", 0.8312], ["Ir", "1a", 0, 0, 0], ["Ir", "1b", 0, 0, 0.5], ["Ir", "2d", "1/3", "2/3", 0.3308]], "relaxed_in": "r²SCAN", "before_relaxation": {"source": "a guess, made by putting other elements into another crystal's structure, and relaxing or resizing it with learned potentials", "space_group": "P-3m1", "cell": {"a": 4.525, "c": 11.102}, "sites": [["Sc", "2c", 0, 0, 0.2484], ["Sc", "2d", "1/3", "2/3", 0.083], ["Sc", "2d", "1/3", "2/3", 0.5848], ["Ni", "2d", "1/3", "2/3", 0.8325], ["Ir", "1a", 0, 0, 0], ["Ir", "1b", 0, 0, 0.5], ["Ir", "2d", "1/3", "2/3", 0.331]]}}, "values": {"formation_energy_eV_per_atom": -0.923, "energy_above_hull_meV_per_atom": 2, "cohesive_energy_eV_per_atom": 6.09, "band_gap_eV": 0.0, "states_at_fermi_level_per_eV_per_atom": 0.45, "unenhanced_sommerfeld_coefficient_mJ_per_K2_per_mol_of_atoms": 1.06, "density_g_per_cm3": 9.79, "volume_Å3_per_atom": 16.33, "magnetic_order": "antiferromagnetic", "kind_of_order_is_decided_in_this_method": true, "net_moment_μB_per_formula_unit": 0.0, "formation_energy_with_spin_orbit_eV_per_atom": -0.91, "band_gap_with_spin_orbit_eV": 0.0, "states_at_fermi_level_with_spin_orbit_per_eV_per_atom": 0.48, "dimensions_of_bonding": 3, "is_polar": false, "nearest_neighbours_Å": {"Sc–Ni": 2.73, "Sc–Ir": 2.75}, "neighbours": {"Sc1": "5 Ir (1 at 2.75, 3 at 2.77 and 1 at 2.79 Å), 3 Ni at 2.75 Å and 6 Sc (3 at 3.19 and 3 at 3.20 Å)", "Sc2": "4 Ir (1 at 2.75 and 3 at 2.77 Å), 4 Ni (3 at 2.78 and 1 at 2.79 Å) and 6 Sc at 3.19 Å", "Sc3": "1 Ni at 2.73 Å, 7 Ir (6 at 2.77 and 1 at 2.81 Å) and 6 Sc (3 at 3.20 and 3 at 3.21 Å)", "Ni": "8 Sc at 2.73 to 2.79 Å and 6 Ir (3 at 3.17 and 3 at 3.21 Å)", "Ir1": "8 Sc (2 at 2.75 and 6 at 2.77 Å) and 6 Ni at 3.21 Å", "Ir2": "8 Sc (6 at 2.77 and 2 at 2.79 Å) and 6 Ir at 3.21 Å", "Ir3": "8 Sc (1 at 2.75, 6 at 2.77 and 1 at 2.81 Å), 3 Ni at 3.17 Å and 3 Ir at 3.21 Å"}, "lowest_mixture_of_other_formulas": [{"formula": "Sc2NiIr", "space_group": "Fm-3m", "share_of_atoms": 0.667, "formation_energy_eV_per_atom": -0.826, "structure_is_from": "the Materials Project"}, {"formula": "ScIr", "space_group": "Pm-3m", "share_of_atoms": 0.333, "formation_energy_eV_per_atom": -1.122, "structure_is_from": "the Materials Project"}], "energy_above_that_mixture_meV_per_atom": 2}, "notes_on_the_results": {"notes": ["Another structure of this formula, one from Alexandria in space group Cmmm, lies 14 meV per atom above the crystal.", "The relaxed crystal is itself among the listed phases, one built by analogy with a form of Sc₃NiPt₂.", "Only some starts reach its moments, and DFT often gives such a metal moments that the real one lacks, so this one's may not be real."]}, "run_times": {"relaxation_and_ground_state": ["The learned potential PET-OMat, first guess at the structure, which DFT may not use (12 atoms): 12 s on 4 vCPUs (AMD EPYC).", "Our DFT code, r²SCAN single point, 10 runs (12 atoms): from 11 s (243 k-points, light settings) to 33 s (243 k-points, spin-polarised, light settings) on 4 vCPUs (Intel Xeon), summing to 3.4 min.", "Our DFT code, r²SCAN single point, 7 runs (24 atoms, spin-polarised): from 13 s to 34 s (both of those: 128 k-points, light settings) on 16 vCPUs (AMD EPYC), summing to 2.9 min.", "Our DFT code, r²SCAN relaxation, 5 runs (spin-polarised): from 13 s (12 atoms, 243 k-points, 4 steps) to 66 s (24 atoms, 288 k-points, 5 steps) on 16 vCPUs, summing to 2.3 min.", "Our DFT code, r²SCAN single point with band energies (24 atoms, 288 k-points, bands at 77 k-points, spin-polarised): 86 s on 16 vCPUs (Intel Xeon).", "Our DFT code, r²SCAN single point with density of states (24 atoms, 98 k-points, 784-point k-mesh for the density of states, spin-polarised): 23 s on 16 vCPUs (AMD EPYC).", "Our DFT code, r²SCAN+SOC single point with density of states (24 atoms, 98 k-points, 784-point k-mesh for the density of states): 2.2 min on 16 vCPUs (AMD EPYC).", "Together these used 2.7 vCPU-hours."]}}